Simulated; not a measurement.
{"formula": "CaZn4Ge2", "space_group": "P2/m", "property": "plasma frequency and Fermi velocity", "method": {"name": "r²SCAN", "program": "The DFT code and BoltzTraP2 26.3.1", "known_error": "In our tests on 28 metals, its plasma frequencies missed the measured ones by 13% in the median and were mostly too high, most of all in the magnets Fe and FeSn, at 1.7 and 2.6 times the measured."}, "notes": ["BoltzTraP2 interpolated the bands from 1206 irreducible k-points. The sums over the Fermi surface are at 300 K, without spin–orbit coupling. The plasma frequency is Drude's, unscreened. All electrons are taken to have one mean free path λ, which isn't calculated. Correlations that make electrons heavier are left out."], "structure": {"cell": {"a": 4.093, "b": 4.073, "c": 7.706, "beta": 105.23}, "sites": [["Ca", "1a", 0, 0, 0], ["Zn", "2m", 0.3067, 0, 0.6136], ["Zn", "2n", 0.1857, 0.5, 0.3737], ["Ge", "2n", 0.4138, 0.5, 0.827]], "relaxed_in": "r²SCAN", "starting_structure": "a calculated one from the Alexandria database"}, "values": {"plasma_frequency_eV": 5.59, "rms_fermi_velocity_1e5_m_per_s": 10.5, "resistivity_times_mean_free_path_1e-16_ohm_m2": 17.4, "lowest_plasma_frequency_eV": 5.46, "highest_plasma_frequency_eV": 5.82, "resistivity_times_mean_free_path_along_best_axis_1e-16_ohm_m2": 16.9, "resistivity_times_mean_free_path_along_worst_axis_1e-16_ohm_m2": 18.1}, "ground_state": {"method": "r²SCAN", "program": "dft", "energy_above_hull_meV_per_atom": 58, "magnetic_order": "none"}, "notes_on_the_results": {"notes": ["The plasma frequency is 5.82 eV at 2° from the normal to the ab plane, 5.47 at 2° from a and 5.46 along b, with a root mean square of 5.59. On their own k-mesh, these sums have 0.19 states per eV and atom at the Fermi level.", "The resistivity times λ is 16.9 × 10⁻¹⁶ Ω m² along b, 17.1 at 6° from the normal to the ab plane and 18.1 at 6° from a, with a harmonic mean of 17.4.", "The remaining notes are on the crystal's structure and ground state.", "The crystal's structure is within 0.1 Å of space group Cmmm."]}, "run_times": {"this_property": ["r²SCAN single point with band energies, 5 runs (7 atoms, 400 k-points): from 8 s (bands at 170 k-points) to 16 s (bands at 1,206 k-points) on 16 vCPUs (AMD EPYC), summing to 52 s.", "BoltzTraP2, band interpolation and Boltzmann transport, 3 runs (7 atoms, 4 bands): from 8 s (170 irreducible k-points) to 12 s (1,206 irreducible k-points) on 4 vCPUs (AMD EPYC), summing to 28 s.", "Together these used 16 vCPU-minutes."]}}